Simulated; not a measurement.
{"material": "monolayer h-BN on WSi₂(110)", "family": "monolayer boron nitride on conductors", "design": {"channel": "h-BN", "contact": "WSi2", "face": null}, "system": "monolayer h-BN on WSi₂(110)", "channel": "h-BN", "contact": "WSi₂", "contact_structure": "C11b", "contact_face": "(110)", "method": "One unstrained sheet on a slab of the contact, relaxed in r²SCAN+rVV10 by our DFT code, with 0.1 eV of Gaussian smearing, from a structure that the learned potential PET-MAD had chosen and relaxed. The free sheet's HSE06 band edges, with spin–orbit shifts from r²SCAN in VASP, are placed by the electrostatic potential at the sheet's innermost atoms. The values are the cells' weighted mean.", "check_against_measurements": {"summary": "Against published spectra on nine clean conductors (graphite, and faces of Cu, Ni, Pt, Ir, Rh and Ru, such as those of Fernandez et al.), the hole barriers were all too low, by 0.49 eV on average. The change from one contact to another was 0.40 eV off (root mean square), against 0.93 for predicting no change, or 0.39 against 0.52 without Ni. Rh counts at the upper of its two bands, and Ru at an upper band that was read by eye from a figure of Brugger et al. (2008). With the value that they state, the change is 1.14 eV off, against 1.44. A tenth measured contact gave no result. The other properties, the metallic compounds and the layered conductors but graphite weren't compared. These figures are from single relaxations, with no second start close to the contact.", "properties": {"hole barrier": {"bar": "missed, with an error in a change of 1.14 eV if Ru counts at its source's own value, against a bar of 0.40 and 1.44 for predicting no change, though the least resolved change rests on the 0.40 eV that its upper band gives", "least_change_taken_as_resolved": "0.4 eV"}}}, "known_limit": "A grown sheet's large moiré, with its tightly and loosely bound regions, isn't represented. Free h-BN's calculated conduction edge lies at Γ and near the vacuum level, so it is probably a diffuse state outside the sheet, which a contact would move. It was shifted rigidly all the same. The barrier to the sheet's own band at K is about 0.5 eV higher. The relaxation finds one minimum, from a learned potential's choice, though the sheet may have both a close one and a distant one.", "limits": "This is an ideal, clean and static contact to an undoped sheet, unlike a metal that is evaporated straight onto one. The free sheet's edges are moved rigidly, which leaves out the contact's screening of the gap and the mixing of their states. Barriers read from transistors can be far lower. Only pure Fe, Co and Ni have spin, and no charge density wave is looked for. The sheet can shift one thin slab's work function by up to about 0.3 eV.", "definitions": "The electron barrier is the sheet's conduction edge less the Fermi level, and the hole barrier the Fermi level less its valence edge. The spacing is between the two facing planes of atoms. The work of separation parts the two without letting either relax.", "free_sheet": {"structure": "honeycomb", "lattice_A": [2.499, 2.499], "ionisation_energy_eV": 6.576, "electron_affinity_eV": 0.955}, "values": {"electron_barrier_eV": 2.777, "hole_barrier_eV": 2.843, "work_function_of_slab_underside_eV": 4.362, "vacuum_level_change_on_adding_sheet_eV": -0.539, "rigid_work_of_separation_J_per_m2": 0.364, "spacing_between_outer_planes_A": 3.57}, "cells": [{"contact_thickness": "4 planes", "contact_strains": [0.0011, -0.0061], "area_A2": 70.33, "weight": 0.5, "values": {"electron_barrier_eV": 2.826, "hole_barrier_eV": 2.794, "work_function_of_slab_underside_eV": 4.398, "vacuum_level_change_on_adding_sheet_eV": -0.528, "rigid_work_of_separation_J_per_m2": 0.357, "spacing_between_outer_planes_A": 3.583}, "largest_force_eV_per_A": 0.008, "structure_from_learned_potential": {"cell_A": [[-2.499, 8.658, 0.0], [-6.249, -6.494, 0.0], [0.0, 0.0, 24.227]], "symbols": ["B", "N", "B", "N", "B", "N", "B", "N", "B", "N", "B", "N", "B", "N", "B", "N", "B", "N", "B", "N", "B", "N", "B", "N", "B", "N", "W", "W", "W", "W", "Si", "Si", "Si", "Si", "Si", "Si", "Si", "Si", "W", "W", "W", "W", "Si", "Si", "Si", "Si", "Si", "Si", "Si", "Si", "W", "W", "W", "W", "Si", "Si", "Si", "Si", "Si", "Si", "Si", "Si", "W", "W", "W", "W", "Si", "Si", "Si", "Si", "Si", "Si", "Si", "Si"], "positions_A": [[-12.256, -5.904, 17.213], [-12.254, -4.46, 17.203], [-13.502, -3.74, 17.155], [-13.507, -2.3, 17.214], [-14.754, -1.578, 17.221], [-14.75, -0.134, 17.219], [-11.003, -3.74, 17.227], [-11.0, -2.298, 17.21], [-12.256, -1.58, 17.19], [-12.255, -0.133, 17.171], [-13.504, 0.588, 17.216], [-13.504, 2.03, 17.218], [-9.753, -1.577, 17.198], [-9.753, -0.136, 17.185], [-11.003, 0.588, 17.186], [-11.004, 2.029, 17.193], [-12.252, 2.75, 17.215], [-12.254, 4.194, 17.225], [-7.253, -1.573, 17.187], [-7.256, -0.128, 17.188], [-8.505, 0.587, 17.135], [-8.506, 2.032, 17.027], [-9.759, 2.755, 17.135], [-9.756, 4.196, 17.203], [-11.005, 4.915, 17.215], [-11.004, 6.359, 17.182], [-1.255, 4.327, 13.732], [-4.368, 1.078, 13.721], [0.011, -0.004, 13.736], [-3.13, -3.241, 13.73], [-3.149, 6.148, 13.868], [-6.258, 2.905, 13.869], [-1.889, 1.824, 13.875], [-5.023, -1.427, 13.864], [-2.474, -0.732, 13.881], [-5.604, -3.985, 13.882], [-3.74, 3.591, 13.858], [-6.847, 0.338, 13.876], [-5.936, -0.541, 11.548], [-2.812, 2.706, 11.548], [-4.686, -4.87, 11.548], [-1.562, -1.623, 11.548], [-7.819, 1.27, 11.583], [-4.694, 4.517, 11.583], [-6.569, -3.059, 11.583], [-3.445, 0.188, 11.583], [-0.929, 0.894, 11.583], [-4.053, -2.353, 11.583], [-2.179, 5.223, 11.583], [-5.303, 1.976, 11.583], [-4.374, 1.082, 9.349], [-1.25, 4.329, 9.349], [-3.124, -3.247, 9.349], [0.0, 0.0, 9.349], [-6.257, 2.894, 9.293], [-3.132, 6.141, 9.293], [-5.007, -1.435, 9.293], [-1.883, 1.812, 9.293], [-5.616, -3.976, 9.293], [-2.491, -0.729, 9.293], [-6.865, 0.353, 9.293], [-3.741, 3.6, 9.293], [-2.812, 2.706, 7.148], [-5.936, -0.541, 7.148], [-1.562, -1.623, 7.148], [-4.686, -4.87, 7.148], [-4.694, 4.517, 7.0], [-7.819, 1.27, 7.0], [-3.445, 0.188, 7.0], [-6.569, -3.059, 7.0], [-4.053, -2.353, 7.0], [-0.929, 0.894, 7.0], [-5.303, 1.976, 7.0], [-2.179, 5.223, 7.0]]}, "structure_after_dft": {"cell_A": [[-2.499, 8.658, 0.0], [-6.249, -6.494, 0.0], [0.0, 0.0, 24.227]], "symbols": ["B", "N", "B", "N", "B", "N", "B", "N", "B", "N", "B", "N", "B", "N", "B", "N", "B", "N", "B", "N", "B", "N", "B", "N", "B", "N", "W", "W", "W", "W", "Si", "Si", "Si", "Si", "Si", "Si", "Si", "Si", "W", "W", "W", "W", "Si", "Si", "Si", "Si", "Si", "Si", "Si", "Si", "W", "W", "W", "W", "Si", "Si", "Si", "Si", "Si", "Si", "Si", "Si", "W", "W", "W", "W", "Si", "Si", "Si", "Si", "Si", "Si", "Si", "Si"], "positions_A": [[-12.249, -5.905, 17.334], [-12.249, -4.461, 17.332], [-13.498, -3.739, 17.314], [-13.5, -2.298, 17.366], [-14.749, -1.577, 17.351], [-14.748, -0.134, 17.356], [-10.999, -3.741, 17.345], [-10.998, -2.298, 17.344], [-12.25, -1.578, 17.344], [-12.249, -0.135, 17.335], [-13.499, 0.588, 17.346], [-13.499, 2.031, 17.355], [-9.749, -1.576, 17.338], [-9.748, -0.134, 17.337], [-10.998, 0.587, 17.326], [-11.0, 2.029, 17.331], [-12.249, 2.752, 17.347], [-12.249, 4.195, 17.362], [-7.249, -1.575, 17.338], [-7.25, -0.132, 17.333], [-8.5, 0.587, 17.306], [-8.501, 2.032, 17.271], [-9.752, 2.753, 17.307], [-9.751, 4.195, 17.341], [-11.0, 4.916, 17.342], [-10.998, 6.36, 17.338], [-1.254, 4.327, 13.64], [-4.373, 1.08, 13.64], [0.006, 0.0, 13.648], [-3.126, -3.243, 13.641], [-3.156, 6.163, 13.812], [-6.275, 2.919, 13.809], [-1.904, 1.832, 13.809], [-5.033, -1.415, 13.802], [-2.465, -0.748, 13.811], [-5.594, -3.996, 13.807], [-3.722, 3.577, 13.802], [-6.842, 0.328, 13.812], [-5.936, -0.541, 11.48], [-2.812, 2.706, 11.48], [-4.686, -4.87, 11.48], [-1.562, -1.623, 11.48], [-7.819, 1.27, 11.506], [-4.694, 4.517, 11.506], [-6.569, -3.059, 11.506], [-3.445, 0.188, 11.506], [-0.929, 0.894, 11.506], [-4.053, -2.353, 11.506], [-2.179, 5.223, 11.506], [-5.303, 1.976, 11.506], [-4.374, 1.082, 9.236], [-1.25, 4.329, 9.236], [-3.124, -3.247, 9.236], [0.0, 0.0, 9.236], [-6.257, 2.894, 9.214], [-3.132, 6.141, 9.214], [-5.007, -1.435, 9.214], [-1.883, 1.812, 9.214], [-5.616, -3.976, 9.214], [-2.491, -0.729, 9.214], [-6.865, 0.353, 9.214], [-3.741, 3.6, 9.214], [-2.812, 2.706, 7.08], [-5.936, -0.541, 7.08], [-1.562, -1.623, 7.08], [-4.686, -4.87, 7.08], [-4.694, 4.517, 6.906], [-7.819, 1.27, 6.906], [-3.445, 0.188, 6.906], [-6.569, -3.059, 6.906], [-4.053, -2.353, 6.906], [-0.929, 0.894, 6.906], [-5.303, 1.976, 6.906], [-2.179, 5.223, 6.906]]}}, {"contact_thickness": "5 planes", "contact_strains": [0.0011, -0.0061], "area_A2": 70.33, "weight": 0.5, "values": {"electron_barrier_eV": 2.728, "hole_barrier_eV": 2.893, "work_function_of_slab_underside_eV": 4.327, "vacuum_level_change_on_adding_sheet_eV": -0.549, "rigid_work_of_separation_J_per_m2": 0.371, "spacing_between_outer_planes_A": 3.556}, "largest_force_eV_per_A": 0.017, "structure_from_learned_potential": {"cell_A": [[-2.499, 8.658, 0.0], [-6.249, -6.494, 0.0], [0.0, 0.0, 26.518]], "symbols": ["B", "N", "B", "N", "B", "N", "B", "N", "B", "N", "B", "N", "B", "N", "B", "N", "B", "N", "B", "N", "B", "N", "B", "N", "B", "N", "W", "W", "W", "W", "Si", "Si", "Si", "Si", "Si", "Si", "Si", "Si", "W", "W", "W", "W", "Si", "Si", "Si", "Si", "Si", "Si", "Si", "Si", "W", "W", "W", "W", "Si", "Si", "Si", "Si", "Si", "Si", "Si", "Si", "W", "W", "W", "W", "Si", "Si", "Si", "Si", "Si", "Si", "Si", "Si", "W", "W", "W", "W", "Si", "Si", "Si", "Si", "Si", "Si", "Si", "Si"], "positions_A": [[-12.222, -5.933, 19.505], [-12.221, -4.49, 19.494], [-13.469, -3.77, 19.455], [-13.474, -2.33, 19.509], [-14.72, -1.608, 19.514], [-14.717, -0.164, 19.512], [-10.969, -3.769, 19.518], [-10.966, -2.327, 19.501], [-12.222, -1.61, 19.483], [-12.222, -0.162, 19.462], [-13.47, 0.558, 19.51], [-13.471, 2.0, 19.512], [-9.72, -1.607, 19.487], [-9.719, -0.165, 19.473], [-10.97, 0.558, 19.476], [-10.972, 1.999, 19.485], [-12.22, 2.721, 19.508], [-12.221, 4.165, 19.516], [-7.22, -1.603, 19.48], [-7.222, -0.158, 19.482], [-8.471, 0.558, 19.434], [-8.472, 2.003, 19.34], [-9.725, 2.725, 19.434], [-9.723, 4.167, 19.495], [-10.972, 4.885, 19.506], [-10.971, 6.33, 19.473], [-1.254, 4.326, 15.997], [-4.368, 1.078, 15.986], [0.012, -0.004, 15.998], [-3.129, -3.24, 15.995], [-3.15, 6.151, 16.151], [-6.258, 2.908, 16.15], [-1.89, 1.825, 16.156], [-5.024, -1.424, 16.148], [-2.472, -0.732, 16.161], [-5.602, -3.986, 16.163], [-3.738, 3.59, 16.141], [-6.845, 0.337, 16.157], [-5.936, -0.541, 13.813], [-2.812, 2.706, 13.813], [-4.686, -4.87, 13.813], [-1.562, -1.623, 13.813], [-7.819, 1.27, 13.858], [-4.694, 4.517, 13.858], [-6.569, -3.059, 13.858], [-3.445, 0.188, 13.858], [-0.929, 0.894, 13.858], [-4.053, -2.353, 13.858], [-2.179, 5.223, 13.858], [-5.303, 1.976, 13.858], [-4.374, 1.082, 11.587], [-1.25, 4.329, 11.587], [-3.124, -3.247, 11.587], [0.0, 0.0, 11.587], [-6.257, 2.894, 11.58], [-3.132, 6.141, 11.58], [-5.007, -1.435, 11.58], [-1.883, 1.812, 11.58], [-5.616, -3.976, 11.58], [-2.491, -0.729, 11.58], [-6.865, 0.353, 11.58], [-3.741, 3.6, 11.58], [-2.812, 2.706, 9.361], [-5.936, -0.541, 9.361], [-1.562, -1.623, 9.361], [-4.686, -4.87, 9.361], [-4.694, 4.517, 9.297], [-7.819, 1.27, 9.297], [-3.445, 0.188, 9.297], [-6.569, -3.059, 9.297], [-4.053, -2.353, 9.297], [-0.929, 0.894, 9.297], [-5.303, 1.976, 9.297], [-2.179, 5.223, 9.297], [-1.25, 4.329, 7.159], [-4.374, 1.082, 7.159], [0.0, 0.0, 7.159], [-3.124, -3.247, 7.159], [-3.132, 6.141, 7.0], [-6.257, 2.894, 7.0], [-1.883, 1.812, 7.0], [-5.007, -1.435, 7.0], [-2.491, -0.729, 7.0], [-5.616, -3.976, 7.0], [-3.741, 3.6, 7.0], [-6.865, 0.353, 7.0]]}, "structure_after_dft": {"cell_A": [[-2.499, 8.658, 0.0], [-6.249, -6.494, 0.0], [0.0, 0.0, 26.518]], "symbols": ["B", "N", "B", "N", "B", "N", "B", "N", "B", "N", "B", "N", "B", "N", "B", "N", "B", "N", "B", "N", "B", "N", "B", "N", "B", "N", "W", "W", "W", "W", "Si", "Si", "Si", "Si", "Si", "Si", "Si", "Si", "W", "W", "W", "W", "Si", "Si", "Si", "Si", "Si", "Si", "Si", "Si", "W", "W", "W", "W", "Si", "Si", "Si", "Si", "Si", "Si", "Si", "Si", "W", "W", "W", "W", "Si", "Si", "Si", "Si", "Si", "Si", "Si", "Si", "W", "W", "W", "W", "Si", "Si", "Si", "Si", "Si", "Si", "Si", "Si"], "positions_A": [[-12.215, -5.93, 19.603], [-12.216, -4.486, 19.602], [-13.464, -3.763, 19.583], [-13.466, -2.323, 19.64], [-14.715, -1.602, 19.624], [-14.714, -0.159, 19.629], [-10.965, -3.766, 19.614], [-10.964, -2.323, 19.614], [-12.216, -1.604, 19.614], [-12.215, -0.16, 19.602], [-13.465, 0.563, 19.616], [-13.465, 2.006, 19.625], [-9.715, -1.601, 19.606], [-9.714, -0.159, 19.605], [-10.964, 0.562, 19.594], [-10.966, 2.004, 19.602], [-12.215, 2.727, 19.617], [-12.216, 4.17, 19.632], [-7.215, -1.6, 19.607], [-7.216, -0.156, 19.603], [-8.466, 0.562, 19.572], [-8.467, 2.007, 19.534], [-9.719, 2.729, 19.575], [-9.717, 4.17, 19.613], [-10.966, 4.892, 19.612], [-10.964, 6.336, 19.605], [-1.256, 4.326, 15.955], [-4.373, 1.08, 15.955], [0.007, 0.0, 15.963], [-3.126, -3.242, 15.955], [-3.153, 6.16, 16.101], [-6.272, 2.917, 16.097], [-1.901, 1.828, 16.096], [-5.031, -1.418, 16.09], [-2.468, -0.744, 16.099], [-5.598, -3.993, 16.095], [-3.726, 3.58, 16.09], [-6.844, 0.33, 16.1], [-5.936, -0.541, 13.771], [-2.812, 2.706, 13.771], [-4.686, -4.87, 13.771], [-1.562, -1.623, 13.771], [-7.819, 1.27, 13.815], [-4.694, 4.517, 13.815], [-6.569, -3.059, 13.815], [-3.445, 0.188, 13.815], [-0.929, 0.894, 13.815], [-4.053, -2.353, 13.815], [-2.179, 5.223, 13.815], [-5.303, 1.976, 13.815], [-4.374, 1.082, 11.529], [-1.25, 4.329, 11.529], [-3.124, -3.247, 11.529], [0.0, 0.0, 11.529], [-6.257, 2.894, 11.528], [-3.132, 6.141, 11.528], [-5.007, -1.435, 11.528], [-1.883, 1.812, 11.528], [-5.616, -3.976, 11.528], [-2.491, -0.729, 11.528], [-6.865, 0.353, 11.528], [-3.741, 3.6, 11.528], [-2.812, 2.706, 9.283], [-5.936, -0.541, 9.283], [-1.562, -1.623, 9.283], [-4.686, -4.87, 9.283], [-4.694, 4.517, 9.243], [-7.819, 1.27, 9.243], [-3.445, 0.188, 9.243], [-6.569, -3.059, 9.243], [-4.053, -2.353, 9.243], [-0.929, 0.894, 9.243], [-5.303, 1.976, 9.243], [-2.179, 5.223, 9.243], [-1.25, 4.329, 7.104], [-4.374, 1.082, 7.104], [0.0, 0.0, 7.104], [-3.124, -3.247, 7.104], [-3.132, 6.141, 6.954], [-6.257, 2.894, 6.954], [-1.883, 1.812, 6.954], [-5.007, -1.435, 6.954], [-2.491, -0.729, 6.954], [-5.616, -3.976, 6.954], [-3.741, 3.6, 6.954], [-6.865, 0.353, 6.954]]}}], "run_times": ["starting structure from the learned potential PET-MAD, 2 runs (74 to 86 atoms): 59 to 80 s each on 16 vCPUs (AMD EPYC).", "r²SCAN+rVV10 relaxation in our DFT code, 2 runs (74 to 86 atoms): 285 to 292 s each on 16 vCPUs (AMD EPYC).", "r²SCAN+rVV10 single point in our DFT code, 2 runs (74 to 86 atoms): 67 to 81 s each on 60 vCPUs (AMD EPYC).", "r²SCAN+rVV10 single points on the whole and its two parts in our DFT code, 2 runs (74 to 86 atoms): 118 to 128 s each on 16 vCPUs (AMD EPYC)."]}